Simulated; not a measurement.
{"formula": "Sc2AgAu3", "space_group": "P4mm", "property": "Mössbauer parameters", "of": {"nucleus": "197Au"}, "method": {"name": "r²SCAN", "program": "dft", "known_error": "Those of linear gold(I) were 11 to 38% too small, and those of square-planar gold(III) up to 1.9 mm/s off, most of all where the measured one is near zero."}, "notes": ["Spin–orbit coupling is left out, which can move the gradients at and beside Au. In our tests it moved some heavy elements' by next to nothing, and Bi's in Bi₂Se₃ by over half.", "The line was fitted to shifts from −1.47 to +2.45 mm/s, so one outside that range may be further off."], "structure": {"cell": {"a": 3.542, "c": 8.785}, "sites": [["Sc", "1a", 0, 0, 0], ["Sc", "1b", 0.5, 0.5, 0.4907], ["Ag", "1a", 0, 0, 0.6667], ["Au", "1a", 0, 0, 0.3397], ["Au", "1b", 0.5, 0.5, 0.1588], ["Au", "1b", 0.5, 0.5, 0.8309]], "relaxed_in": "r²SCAN", "starting_structure": "a calculated one from the Open Quantum Materials Database"}, "values": {"sites": {"Au1": {"isomer_shift_mm_per_s": null, "quadrupole_splitting_mm_per_s": -2.0, "Vzz_1e21_V_per_m2": -18.8, "asymmetry": 0, "Vzz_axis": "along c (along its bonds to Ag and Sc)"}, "Au2": {"isomer_shift_mm_per_s": null, "quadrupole_splitting_mm_per_s": -1.8, "Vzz_1e21_V_per_m2": -16.9, "asymmetry": 0, "Vzz_axis": "along c (along its bonds to Au and Sc)"}, "Au3": {"isomer_shift_mm_per_s": null, "quadrupole_splitting_mm_per_s": -1.6, "Vzz_1e21_V_per_m2": -15.1, "asymmetry": 0, "Vzz_axis": "along c (along its bonds to Au and Sc)"}}}, "ground_state": {"method": "r²SCAN", "program": "dft", "energy_above_hull_meV_per_atom": 0, "magnetic_order": "none"}, "notes_on_the_results": {"notes": ["The parameters are for atoms at rest. Velocities are for the γ ray of 77.3 keV. The splitting has the sign of eQVzz, for the ground level's tabulated quadrupole moment Q of +547 mb (Stone, IAEA, INDC(NDS)-0833, 2021). A site's number counts its element's sites in the structure's order.", "At Au1 the isomer shift comes out as +4.76 mm/s.", "At Au2 the isomer shift comes out as +4.31 mm/s.", "At Au3 the isomer shift comes out as +4.13 mm/s.", "By Löwdin's projections in the DFT code, Au1's d orbitals hold 9.62 electrons, and dxy + dx²−y² − (dxz + dyz)/2 − dz² is +0.02, with z along the axis of Vzz; Au2's d orbitals hold 9.64 electrons, and dxy + dx²−y² − (dxz + dyz)/2 − dz² is +0.02, with z along the axis of Vzz; Au3's d orbitals hold 9.66 electrons, and dxy + dx²−y² − (dxz + dyz)/2 − dz² is +0.03, with z along the axis of Vzz. These counts move charge from anions to cations, so they compare only between sites with like neighbours, and to about 0.03 electron. A positive imbalance makes Vzz more positive, but uneven p orbitals, which aren't counted, often outweigh it.", "The isomer shift is against a source in Pt, from the density at the nucleus by a straight line that is fitted to the measured shifts of 12 sites. It misses those by nearly a fifth of their range, so the shift isn't given as a value."]}, "run_times": {"this_property": ["r²SCAN single point with electric field gradients (6 atoms, 3,468 k-points): 96 s on 4 vCPUs (Intel Xeon).", "r²SCAN single point with electric field gradients on a coarser k-mesh as a check (6 atoms, 1,620 k-points): 23 s on 4 vCPUs (Intel Xeon).", "r²SCAN single point (6 atoms, 784 k-points): 26 s on 4 vCPUs (AMD EPYC).", "Together these used 9.7 vCPU-minutes."]}}